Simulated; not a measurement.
{"formula": "CoNiPt6", "space_group": "P4/mmm", "property": "relaxed structure and formation energy", "method": {"name": "r²SCAN", "program": "our DFT code", "known_error": "On magnetic metals in our tests, it missed measured formation enthalpies by 0.08 eV per atom and volumes by 2% on average. Its competing phases and elements may have used any of our builds. Put on one zero, their energies agreed within 0.13 meV per atom in nine of ten, but about one magnetic run in fifty ended in another state."}, "notes": ["A learned potential took the relaxation's first steps, and DFT finished it. No distortion of lower symmetry was looked for, except any that an order of spins or orbitals brings, so the crystal may be unstable against one.", "The values with spin–orbit coupling rest on a further run, with no atom moved and the spins started along c. All the others leave it out. In our tests on six compounds, our DFT code and VASP differed by 0.01 eV per atom on average in the coupling's effect on the formation energy.", "The hull is built from a list of measured and predicted phases of these elements, in the same method. Most of those were relaxed by a learned potential and then loosely by DFT, which in a few left the potential's cell as it was.", "In our tests the cohesive energies of 22 transition metals missed by 0.4 eV per atom on average, and a compound carries its elements' errors in proportion.", "The states at the Fermi level are averaged over about 0.1 eV.", "A label such as Pt1 counts that element's sites, in the structure's order.", "The formation energy is relative to ferromagnetic fcc Co (lower in r²SCAN than its usual form), ferromagnetic fcc Ni and fcc Pt.", "Our list of phases has no other structure of this formula, so none was compared.", "r²SCAN puts the magnetic metals Cr, Fe and Co too low in energy beside many of their compounds, so one that has been made can seem unstable, most of all where that element is among its competing phases. In our tests, the formation energies of CoSb, Co₂P, Zr₂Co, HfCo₂, FeGe, FeSi and Cr₃Si lay about 0.1 to 0.2 eV per atom above measured ones, but those of Pt's alloys with Cr or Fe (CrPt₃, FePt, FePt₃ and Fe₃Pt) lay about as far below.", "r²SCAN can give a metal moments that are too large, or that the real one lacks, and can choose the wrong order."], "structure": {"cell": {"a": 3.858, "c": 7.723}, "sites": [["Co", "1a", 0, 0, 0], ["Ni", "1b", 0, 0, 0.5], ["Pt", "1c", 0.5, 0.5, 0], ["Pt", "1d", 0.5, 0.5, 0.5], ["Pt", "4i", 0, 0.5, 0.2499]], "relaxed_in": "r²SCAN", "before_relaxation": {"source": "a calculated one from the Alexandria database", "space_group": "P4/mmm", "cell": {"a": 3.884, "c": 7.787}, "sites": [["Co", "1a", 0, 0, 0], ["Ni", "1b", 0, 0, 0.5], ["Pt", "1c", 0.5, 0.5, 0], ["Pt", "1d", 0.5, 0.5, 0.5], ["Pt", "4i", 0, 0.5, 0.249]]}}, "values": {"formation_energy_eV_per_atom": -0.111, "energy_above_hull_meV_per_atom": 7, "cohesive_energy_eV_per_atom": 5.54, "band_gap_eV": 0.0, "states_at_fermi_level_per_eV_per_atom": 1.16, "unenhanced_sommerfeld_coefficient_mJ_per_K2_per_mol_of_atoms": 2.72, "density_g_per_cm3": 18.61, "volume_Å3_per_atom": 14.37, "magnetic_order": "ferromagnetic", "kind_of_order_is_decided_in_this_method": true, "net_moment_μB_per_formula_unit": 4.65, "formation_energy_with_spin_orbit_eV_per_atom": -0.099, "band_gap_with_spin_orbit_eV": 0.0, "states_at_fermi_level_with_spin_orbit_per_eV_per_atom": 1.12, "dimensions_of_bonding": 3, "is_polar": false, "nearest_neighbours_Å": {"Co–Pt": 2.73, "Ni–Pt": 2.73, "Pt–Pt": 2.73}, "neighbours": {"Co": "12 Pt at 2.73 Å [cuboctahedron]", "Ni": "12 Pt at 2.73 Å [cuboctahedron]", "Pt1": "4 Co at 2.73 Å and 8 Pt at 2.73 Å [cuboctahedron]", "Pt2": "4 Ni at 2.73 Å and 8 Pt at 2.73 Å [cuboctahedron]", "Pt3": "8 Pt at 2.73 Å, 2 Co at 2.73 Å and 2 Ni at 2.73 Å [cuboctahedron]"}, "shortest_distances_of_other_pairs_Å": {"Co–Co": 3.86, "Ni–Ni": 3.86, "Co–Ni": 3.86}, "lowest_mixture_of_other_formulas": [{"formula": "Co2Pt7", "space_group": "Fmmm", "share_of_atoms": 0.5, "formation_energy_eV_per_atom": -0.123, "structure_is_by_analogy": true}, {"formula": "NiPt2", "space_group": "I4/mmm", "share_of_atoms": 0.375, "formation_energy_eV_per_atom": -0.125, "structure_is_from": "Alexandria"}, {"formula": "CoPt8", "space_group": "I4/mmm", "share_of_atoms": 0.125, "formation_energy_eV_per_atom": -0.078, "structure_is_from": "OQMD"}], "energy_above_that_mixture_meV_per_atom": 7}, "notes_on_the_results": {"notes": ["The relaxed crystal is itself among the listed phases, one built by analogy with a form of FeNiPt₆."]}, "run_times": {"relaxation_and_ground_state": ["The learned potential PET-OMat, first guess at the structure, which DFT may not use (8 atoms): 11 s on 4 vCPUs (AMD EPYC).", "Our DFT code, r²SCAN single point, 7 runs (8 atoms): from 11 s (384 k-points, light settings) to 41 s (810 k-points, spin-polarised) on 4 vCPUs (AMD EPYC), summing to 2.8 min.", "Our DFT code, r²SCAN single point, 7 runs (spin-polarised): from 16 s (16 atoms, 192 k-points, light settings) to 2.3 min (32 atoms, 256 k-points) on 16 vCPUs (AMD EPYC), summing to 5.5 min.", "Our DFT code, r²SCAN relaxation, 7 runs (spin-polarised): from 10 s (8 atoms, 384 k-points, 4 steps) to 2.9 min (32 atoms, 256 k-points, 4 steps) on 16 vCPUs (AMD EPYC), summing to 7.3 min.", "Our DFT code, r²SCAN single point, 7 runs (spin-polarised, light settings): from 43 s (8 atoms, 392 k-points) to 6.0 min (16 atoms, 200 k-points) on 4 vCPUs (AMD EPYC), summing to 11 min.", "Our DFT code, r²SCAN single point with band energies (8 atoms, 1,024 k-points, bands at 175 k-points, spin-polarised): 24 s on 16 vCPUs (AMD EPYC).", "Our DFT code, r²SCAN single point with density of states (8 atoms, 216 k-points, 1,728-point k-mesh for the density of states, spin-polarised): 15 s on 16 vCPUs (AMD EPYC).", "Our DFT code, r²SCAN+SOC single point with density of states (8 atoms, 216 k-points, 1,728-point k-mesh for the density of states): 40 s on 16 vCPUs (AMD EPYC).", "Together these used 4.7 vCPU-hours."]}}